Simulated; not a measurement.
{"material": "amorphous SiO₂/largely crystalline HfO₂ with an oxide layer of 50% Al and 50% Ga", "family": "dipole layers between amorphous silica and largely crystalline hafnia", "design": {"dopant": "Ga", "codopant": "Al", "share": 50}, "added_cations_1e14_per_cm2": {"Al": 3.63, "Ga": 3.63}, "method": "Learned potentials made this structure. NEP89 quenched the two films, and PET-MAD relaxed them, and then, with every mass set to 25 u, melted the middle of the stack at 5000 K, held it at 3200 K for 4.5 ps, cooled it to 1400 K in 9 ps and then to 100 K, and relaxed it. r²SCAN at 500 eV (PAW, Γ point, dipole correction) then relaxed it for up to 12 steps, towards 0.12 eV/Å. Atoms tagged 0 stayed where the potentials put them, and those tagged 2 moved as one body. The undoped stacks' and crystalline oxides' values were calculated beforehand in the DFT code, with the same PAW files. A threshold shift is the vacuum step of a blank, which is the same stack with a layer of HfO₂, less this stack's.", "check_against_measurements": "This method missed its check: for six elements, differences between mean shifts were 0.32 V off, where 0.25 was allowed and predicting no change gives 0.44. That supports a large change's direction, and not its size. The other quantities are unchecked. Measured with Al alone, in other stacks: +40 mV for each 10¹⁴/cm² (Suarez-Segovia et al., IEEE Electron Device Letters), and +0.12 V for 0.56 nm of its oxide (Zheng et al., IEEE Transactions on Electron Devices, 2022). No measured shift was compared for Ga.", "limits": "There is no silicon channel, gate metal or fixed charge, and the layer was put at the interface by hand. The potentials have no explicit long-range electrostatics. PET-MAD's energies favour large dipoles more than r²SCAN's do, so it probably exaggerates differences between layers. The slab's free faces can set its gap. The melt's height is fixed by an assumed volume for each oxide, which the added thickness mostly repeats.", "note": "This is one small glass. Its step scatters from glass to glass by 0.6 to 1.2 V, depending on the layer, so only the mean of many is a prediction. A state's shares are as the DFT code divides it among the atoms, and another division would give other shares.", "zero_of_the_shifts": "The blank only adds HfO₂ to HfO₂, which should shift nothing, yet its vacuum step lies 0.26 ± 0.05 V from that of the stack with no layer, for an unknown cause. So the zero of these shifts is unsure by about that much, and those from the blank were mostly more negative than the measured ones.", "threshold_shift_of_all_cells_V": {"mean": 0.173, "standard_error": 0.076, "cells": 128, "mean_from_the_stack_with_no_layer": 0.437}, "r2SCAN": {"vacuum_step_hafnia_less_silica_eV": -1.964, "slab_gap_eV": 3.303, "highest_filled_state_shares": {"O": 0.95, "Si": 0.01, "Hf": 0.0, "Al": 0.03, "Ga": 0.0}, "lowest_empty_state_shares": {"O": 0.4, "Si": 0.0, "Hf": 0.6, "Al": 0.0, "Ga": 0.01}, "threshold_shift_V": -0.04, "largest_force_left_eV_per_angstrom": 0.104, "dopants": {"Al": {"effective_coordination_number": 4.26, "oxygen_bond_angstrom": 1.819, "share_of_its_oxygens_on_Si": 0.38, "share_of_its_oxygens_on_Hf": 0.69}, "Ga": {"effective_coordination_number": 4.02, "oxygen_bond_angstrom": 1.875, "share_of_its_oxygens_on_Si": 0.59, "share_of_its_oxygens_on_Hf": 0.65}}, "Si_O_Si_bridges": 39, "oxygens_on_one_Si": 18, "O_O_bonds": 0}, "structure_from_the_learned_potentials": {"cell_angstrom": [10.5, 10.5, 29.0], "elements": "O O Si O Si Si Si O O O O Si O O O O O O O Si O Si O Si O Si Si O O Si O Si O O O O O Si O O Si O Si Si O O Si O O O O Si Si O O O Si O Si O O O O O O O O Si O Si Si O Hf O O Hf O Hf O O Hf O Hf O O O O O Hf Hf O O Hf O O O O Hf O O Hf O O O O O O O Hf Hf O O O O Hf O Hf O Hf Hf O O Hf Hf Hf O O Hf O O Hf O Hf O O O O Hf O Hf O O O O O O O O Al Al O O O Ga Ga O Al Al O O O O Ga Ga", "tags": "01110001101101101001010101101101101111000100010111111011000110001001110122111111122221211221121121211211112212212122222112221121222221112211212111111111111111111111", "positions_angstrom": [[1.367, 3.552, 9.06], [10.286, 4.82, 10.842], [6.716, 5.123, 9.588], [1.844, 6.241, 12.88], [2.68, 0.043, 7.265], [1.785, 3.06, 7.564], [7.221, 2.867, 5.949], [2.819, 8.71, 13.191], [9.04, 9.733, 11.001], [1.906, 1.447, 7.497], [6.542, 8.941, 11.21], [1.48, 7.795, 13.041], [5.672, 4.278, 8.652], [0.294, 1.125, 13.924], [4.756, 5.837, 16.756], [3.459, 10.0, 8.611], [1.149, 3.747, 13.581], [0.466, 3.497, 6.638], [2.461, 7.602, 8.59], [0.17, 6.851, 15.556], [6.526, 1.433, 5.547], [10.362, 1.191, 15.54], [8.234, 2.994, 7.301], [7.519, 10.112, 10.585], [9.153, 5.465, 6.571], [5.567, 7.655, 11.135], [5.12, 2.18, 14.568], [6.089, 9.77, 6.781], [5.332, 9.498, 13.988], [3.992, 8.69, 14.291], [8.081, 5.749, 8.889], [10.138, 8.628, 10.642], [0.468, 2.396, 11.456], [5.876, 3.805, 6.162], [9.099, 3.097, 13.324], [8.069, 0.473, 13.466], [5.909, 6.358, 10.218], [0.998, 3.735, 10.632], [10.291, 7.312, 7.884], [7.688, 7.738, 7.359], [4.943, 3.433, 7.472], [0.467, 7.854, 14.308], [8.811, 6.591, 7.692], [9.366, 3.856, 6.418], [3.839, 0.305, 6.117], [4.056, 8.161, 10.721], [5.399, 0.698, 6.514], [2.361, 4.234, 11.367], [8.407, 6.112, 12.573], [5.789, 7.005, 12.616], [0.736, 8.428, 11.783], [7.176, 6.737, 13.414], [8.926, 5.666, 11.071], [5.242, 8.067, 8.571], [7.647, 4.546, 10.81], [9.355, 7.18, 10.486], [3.756, 8.474, 9.143], [8.5, 3.417, 5.029], [6.584, 8.789, 7.949], [4.177, 7.175, 14.848], [10.385, 2.758, 15.786], [1.533, 9.385, 6.968], [3.312, 3.668, 7.262], [7.314, 9.8, 8.998], [3.635, 1.523, 14.62], [0.505, 9.265, 9.361], [5.182, 1.82, 7.704], [0.166, 2.526, 13.068], [5.865, 2.5, 13.184], [2.348, 4.703, 12.947], [1.046, 8.33, 8.147], [7.244, 1.149, 10.946], [8.474, 9.621, 22.437], [4.976, 0.556, 23.964], [9.823, 3.721, 18.28], [7.864, 7.071, 16.217], [2.96, 6.104, 18.547], [7.125, 9.994, 14.752], [9.687, 7.696, 16.553], [1.53, 9.448, 20.319], [10.158, 2.683, 19.851], [10.221, 5.489, 22.155], [1.469, 4.37, 22.441], [3.224, 0.233, 22.152], [3.222, 5.48, 22.146], [7.429, 6.337, 18.124], [10.224, 0.238, 22.144], [1.483, 4.058, 20.26], [3.264, 2.503, 19.851], [6.723, 6.956, 23.537], [1.471, 0.555, 23.965], [1.557, 6.863, 20.451], [3.282, 7.331, 16.742], [1.469, 2.997, 23.915], [9.559, 5.641, 15.261], [6.115, 1.19, 15.506], [4.968, 2.998, 23.919], [6.806, 2.522, 19.851], [3.221, 2.954, 21.959], [1.141, 0.519, 16.402], [6.708, 7.705, 19.85], [8.47, 5.808, 23.971], [4.935, 3.896, 20.378], [6.89, 1.122, 17.91], [8.553, 1.539, 19.971], [9.037, 0.392, 16.136], [10.222, 8.211, 21.958], [6.722, 8.21, 21.954], [4.81, 4.953, 18.566], [10.223, 6.959, 23.543], [4.973, 5.807, 23.96], [6.37, 3.616, 18.216], [10.224, 2.962, 21.957], [8.318, 4.185, 20.31], [3.223, 6.953, 23.534], [3.223, 8.206, 21.95], [10.224, 1.705, 23.539], [6.724, 0.237, 22.147], [6.724, 1.703, 23.542], [5.28, 10.29, 18.583], [8.579, 7.377, 20.276], [8.474, 0.555, 23.965], [1.472, 9.62, 22.436], [3.223, 1.703, 23.543], [10.416, 7.955, 19.827], [5.022, 1.378, 19.871], [8.472, 8.25, 23.91], [3.294, 7.855, 19.826], [4.972, 8.248, 23.908], [8.475, 2.997, 23.912], [4.972, 4.365, 22.44], [6.724, 5.484, 22.149], [8.473, 4.372, 22.442], [4.574, 8.416, 18.052], [9.882, 9.701, 18.593], [10.38, 6.192, 18.764], [1.475, 8.249, 23.909], [4.974, 9.619, 22.436], [4.879, 9.259, 20.337], [1.334, 10.32, 18.408], [1.475, 5.808, 23.966], [7.322, 8.999, 16.63], [6.718, 2.958, 21.961], [5.211, 3.422, 15.65], [6.718, 5.851, 14.726], [5.028, 6.558, 19.933], [7.169, 9.464, 19.084], [3.44, 3.536, 18.27], [6.635, 2.619, 16.682], [8.268, 10.215, 17.732], [2.006, 8.445, 18.146], [7.756, 8.018, 14.254], [3.407, 0.54, 17.853], [4.916, 5.221, 14.98], [8.791, 5.173, 18.763], [1.37, 1.562, 19.491], [1.443, 5.522, 19.274], [9.235, 3.868, 15.109], [3.736, 4.591, 13.725], [3.288, 9.264, 15.686], [1.595, 6.412, 16.14], [7.834, 3.588, 15.987], [7.512, 1.953, 12.581], [2.99, 0.574, 15.991]]}, "structure_after_r2SCAN": {"cell_angstrom": [10.5, 10.5, 29.0], "elements": "O O Si O Si Si Si O O O O Si O O O O O O O Si O Si O Si O Si Si O O Si O Si O O O O O Si O O Si O Si Si O O Si O O O O Si Si O O O Si O Si O O O O O O O O Si O Si Si O Hf O O Hf O Hf O O Hf O Hf O O O O O Hf Hf O O Hf O O O O Hf O O Hf O O O O O O O Hf Hf O O O O Hf O Hf O Hf Hf O O Hf Hf Hf O O Hf O O Hf O Hf O O O O Hf O Hf O O O O O O O O Al Al O O O Ga Ga O Al Al O O O O Ga Ga", "tags": "01110001101101101001010101101101101111000100010111111011000110001001110122111111122221211221121121211211112212212122222112221121222221112211212111111111111111111111", "positions_angstrom": [[1.367, 3.552, 9.06], [10.278, 4.819, 10.86], [6.719, 5.126, 9.585], [1.798, 6.194, 12.906], [2.68, 0.043, 7.265], [1.785, 3.06, 7.564], [7.221, 2.867, 5.949], [2.77, 8.658, 13.244], [9.044, 9.733, 10.998], [1.906, 1.447, 7.497], [6.55, 8.922, 11.218], [1.432, 7.748, 13.066], [5.672, 4.278, 8.652], [0.252, 1.099, 13.964], [4.719, 5.799, 16.818], [3.459, 10.0, 8.611], [1.127, 3.701, 13.613], [0.466, 3.497, 6.638], [2.461, 7.602, 8.59], [0.114, 6.816, 15.591], [6.526, 1.433, 5.547], [10.312, 1.153, 15.577], [8.234, 2.994, 7.301], [7.517, 10.096, 10.587], [9.153, 5.465, 6.571], [5.561, 7.65, 11.141], [5.068, 2.13, 14.647], [6.089, 9.77, 6.781], [5.276, 9.457, 14.061], [3.936, 8.644, 14.346], [8.081, 5.749, 8.889], [10.135, 8.618, 10.643], [0.428, 2.386, 11.475], [5.876, 3.805, 6.162], [9.066, 3.057, 13.374], [8.009, 0.419, 13.514], [5.913, 6.363, 10.217], [0.974, 3.715, 10.638], [10.291, 7.312, 7.884], [7.688, 7.738, 7.359], [4.943, 3.433, 7.472], [0.405, 7.8, 14.325], [8.811, 6.591, 7.692], [9.366, 3.856, 6.418], [3.839, 0.305, 6.117], [4.052, 8.166, 10.723], [5.399, 0.698, 6.514], [2.337, 4.19, 11.396], [8.37, 6.11, 12.593], [5.753, 6.997, 12.63], [0.723, 8.389, 11.791], [7.127, 6.703, 13.439], [8.912, 5.666, 11.09], [5.242, 8.067, 8.571], [7.641, 4.545, 10.81], [9.333, 7.178, 10.496], [3.756, 8.474, 9.143], [8.5, 3.417, 5.029], [6.584, 8.789, 7.949], [4.122, 7.13, 14.915], [10.333, 2.72, 15.844], [1.533, 9.385, 6.968], [3.312, 3.668, 7.262], [7.314, 9.8, 8.998], [3.578, 1.488, 14.679], [0.505, 9.265, 9.361], [5.182, 1.82, 7.704], [0.131, 2.498, 13.089], [5.83, 2.431, 13.271], [2.314, 4.661, 12.971], [1.046, 8.33, 8.147], [7.216, 1.121, 10.985], [8.434, 9.618, 22.513], [4.936, 0.554, 24.04], [9.746, 3.669, 18.356], [7.797, 7.027, 16.264], [2.931, 6.089, 18.625], [7.074, 9.954, 14.815], [9.616, 7.651, 16.586], [1.487, 9.443, 20.392], [10.122, 2.663, 19.933], [10.182, 5.486, 22.232], [1.43, 4.367, 22.517], [3.184, 0.23, 22.229], [3.183, 5.477, 22.222], [7.385, 6.312, 18.2], [10.184, 0.235, 22.221], [1.435, 4.052, 20.337], [3.227, 2.49, 19.928], [6.684, 6.953, 23.614], [1.432, 0.552, 24.042], [1.525, 6.851, 20.532], [3.238, 7.305, 16.816], [1.43, 2.994, 23.991], [9.524, 5.591, 15.302], [6.048, 1.138, 15.598], [4.929, 2.996, 23.995], [6.768, 2.51, 19.926], [3.182, 2.952, 22.035], [1.085, 0.486, 16.457], [6.672, 7.704, 19.917], [8.431, 5.806, 24.048], [4.896, 3.883, 20.454], [6.87, 1.11, 17.982], [8.509, 1.534, 20.088], [8.986, 0.354, 16.177], [10.183, 8.209, 22.034], [6.683, 8.207, 22.031], [4.777, 4.945, 18.647], [10.184, 6.956, 23.62], [4.933, 5.804, 24.036], [6.331, 3.596, 18.283], [10.184, 2.959, 22.034], [8.279, 4.19, 20.39], [3.184, 6.951, 23.61], [3.183, 8.203, 22.026], [10.185, 1.702, 23.615], [6.685, 0.234, 22.224], [6.684, 1.7, 23.619], [5.24, 10.278, 18.642], [8.547, 7.42, 20.336], [8.435, 0.552, 24.041], [1.433, 9.617, 22.513], [3.184, 1.7, 23.619], [10.394, 7.947, 19.886], [4.983, 1.366, 19.928], [8.433, 8.248, 23.987], [3.261, 7.843, 19.906], [4.933, 8.245, 23.984], [8.435, 2.994, 23.989], [4.933, 4.363, 22.516], [6.684, 5.482, 22.225], [8.434, 4.369, 22.519], [4.537, 8.396, 18.124], [9.847, 9.697, 18.646], [10.343, 6.164, 18.851], [1.436, 8.246, 23.986], [4.935, 9.617, 22.513], [4.843, 9.256, 20.404], [1.307, 10.308, 18.474], [1.436, 5.805, 24.043], [7.272, 8.956, 16.696], [6.678, 2.955, 22.038], [5.156, 3.379, 15.722], [6.663, 5.8, 14.739], [4.991, 6.548, 20.022], [7.126, 9.455, 19.143], [3.405, 3.521, 18.356], [6.593, 2.592, 16.751], [8.231, 10.179, 17.781], [1.968, 8.43, 18.238], [7.687, 7.975, 14.317], [3.36, 0.514, 17.903], [4.868, 5.176, 15.038], [8.758, 5.152, 18.824], [1.333, 1.542, 19.577], [1.414, 5.515, 19.356], [9.181, 3.821, 15.152], [3.699, 4.557, 13.762], [3.226, 9.223, 15.743], [1.532, 6.418, 16.22], [7.783, 3.549, 16.031], [7.462, 1.898, 12.626], [2.932, 0.536, 16.039]]}, "run_times": ["melt and quench of 2 cells with the learned potential PET-MAD, 64 runs (164 atoms): 2,013 to 5,082 s each on 4 vCPUs (AMD EPYC, Intel Xeon).", "r²SCAN relaxation, 128 runs (164 atoms): 107 to 628 s each on 16 vCPUs (AMD EPYC, Intel Xeon).", "HSE06 single point, 4 runs (164 atoms): 346 to 918 s each on 16 vCPUs (AMD EPYC, Intel Xeon)."]}